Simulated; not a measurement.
{"formula": "CsKO", "space_group": "R3m", "property": "effective masses", "method": {"name": "r²SCAN+rVV10 without spin–orbit coupling or phonons, as the bare bands' conductivity masses, averaged over each edge's carriers at 300 K", "program": "The DFT code and BoltzTraP2 26.3.1", "known_error": "We have no test on bands as narrow as its holes', whose masses depend strongly on the functional, and whose real carriers often hop as small polarons, while in our tests the electrons' masses of 12 semiconductors were 8% off HSE06's."}, "notes": ["A carrier's mass is the harmonic mean over directions.", "The distance to the next band is the least at one k-point, among the states within 0.1 eV of the edge.", "Coordinates of k are in the reciprocal axes of the conventional cell.", "The remaining notes are on the crystal's structure and ground state.", "The gap in r²SCAN+rVV10 is typically 20 to 30% too narrow, by our tests."], "caution": "The crystal's structure or ground state is in some doubt; see the notes after the results.", "structure": {"cell": {"a": 4.223, "c": 15.667}, "sites": [["Cs", "3a", 0, 0, 0], ["K", "3a", 0, 0, 0.4918], ["O", "3a", 0, 0, 0.7614]], "relaxed_in": "r²SCAN+rVV10", "starting_structure": "a calculated one from the Open Quantum Materials Database"}, "values": {"electron_mass_mₑ": 0.39, "electron_masses_by_direction_mₑ": {"in the ab plane": 0.37, "along c": 0.44}, "electron_density_of_states_mass_mₑ": 0.39, "effective_density_of_conduction_states_at_300_K_per_cm3": 6.1e+18, "conduction_bottom_at": "Γ", "distance_to_the_next_conduction_band_eV": 2.93, "hole_mass_mₑ": 5.2, "hole_masses_by_direction_mₑ": {"in the ab plane": 3.8, "along c": 17}, "hole_density_of_states_mass_mₑ": 16, "effective_density_of_valence_states_at_300_K_per_cm3": 1.5e+21, "valence_top_at": "near k = (0.26, 0.37, 1)", "distance_to_the_next_valence_band_eV": 0.09}, "ground_state": {"method": "r²SCAN+rVV10", "program": "dft", "energy_above_hull_meV_per_atom": 46, "magnetic_order": "none"}, "notes_on_the_results": {"notes": ["The remaining notes are on the crystal's structure and ground state.", "The crystal's strongest bonds, judged by their lengths, formed layers before its relaxation, and now form a three-dimensional network.", "An estimate puts this formula's other structure higher. It rests on a stored DFT result in the DFT code's r²SCAN, shifted by a fit to the scale of the DFT code's r²SCAN+rVV10. Only the shift depends on a structure that a learned potential relaxed."]}, "run_times": {"this_property": ["r²SCAN+rVV10 single point with band energies, 7 runs (3 atoms, 128 k-points): from 6 s (bands at 53 k-points) to 17 s (bands at 320 k-points) on 4 vCPUs (Intel Xeon), summing to 70 s.", "BoltzTraP2, band interpolation and Boltzmann transport (3 atoms, 4 bands, 409 irreducible k-points): 51 s on 4 vCPUs (AMD EPYC).", "Together these used 8.1 vCPU-minutes."]}}